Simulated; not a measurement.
{"subject": "Diffusion of Zr in place of Hf, with one Hf vacancy, at charge -4, along the (001) twin boundary of HfO2 (monoclinic)", "series": ["Vacancies, alone or with a guest, diffusing along the (001) twin boundary of HfO2 (monoclinic), in which the moving element or its charge changes", "Diffusion of Zr in place of Hf, with one Hf vacancy, at charge -4, along grain boundaries of HfO2 (monoclinic), in which the boundary changes"], "method": "Plane-wave PAW r²SCAN, at a cutoff of 540 eV, with no spin–orbit coupling, zero-point energy, tunnelling or entropy. The periodic cell has 336 sites and one defect, 10.4 Å from its images. Its size is fixed, as are the atoms at its second boundary, 18.4 Å away. The perfect crystal's cell has 240 sites, and meshes that are about as dense. A learned potential proposed the defect's forms and the hops between them, some of several atoms at once, within about 4.5 Å of the boundary. An optimiser of ours then relaxed on r²SCAN's forces the forms that might be lowest, and the forms and saddles of the lowest routes, aiming at 0.03 eV/Å, on 2 k-points and with a Gaussian smearing of 0.01 eV. Those runs had no spin. For some lesser hop it found only a path that stays under the route's top, and no saddle. Hops in which atoms pass from site to site in a ring round the cell were left out. Each relaxed hop was traced from end to end, in steps that move no atom by more than about 0.7 Å, so a short one may have no points but its ends and its top. No frequencies were calculated. Each energy is a single point on 2 k-points, with a search for lower electronic states, extrapolated from a smearing of 0.01 eV. In the hybrids that search is the program's lighter one. The other methods are such single points on r²SCAN's deciding structures, on 2 k-points, scaled to their own volume of HfO2: HSE06 (510 eV, lengths × 1), DD-PBE0 (510 eV, lengths × 1.001) and PBEsol (510 eV, lengths × 0.9974). Lengths, charges and moments are r²SCAN's. DD-PBE0 is a dielectric-dependent hybrid, whose share of exact exchange, 0.22, is one over r²SCAN's electronic permittivity of the host. The cell's charge is fixed, on a uniform background, with no correction for its images. Levels are means over the k-points, counted from the perfect crystal's valence edge. One with little share near the defect is the host's. The cell's charge bends the bands, and so shifts them by tenths of an eV or more. A route is a chain of hops that carries Zr on without end, at least partly along the named direction, and its migration barrier is its highest point over that defect's lowest form. A guest and its vacancy or extra atom travel together, within about half the cell's width, so routes on which they part are left out. Of the host's atoms only Hf was sent from site to site, so forms and routes with antisites weren't sought, though any that turned up count. They could raise or lower the barrier. Each migration barrier counts from the lowest state in its own cell, so where the boundary binds the mover it can have a higher one than the crystal and still carry more.", "known_errors": "In random cases with a gap, a second search, twice as hard and on another potential, changed the easiest direction's value by 0.14 eV on average (10% of the mean value), and by over 0.1 eV in 2 of 12, and the other direction's by 0.05 eV on average (3% of the mean value), and by over 0.1 eV in 1 of 10. In tests, mostly of metals' grain boundaries, a new search in a cell of about twice the area changed the easiest direction's value by 0.15 eV on average (8% of the mean value), and by over 0.1 eV in 7 of 12, and the other direction's by 0.13 eV on average (6% of the mean value), and by over 0.1 eV in 3 of 11. One ordered boundary or interface at 0 K isn't a real one, which is more disordered and has many routes.", "lab_check": "This sort missed its lab check, of migration barriers in oxides. The mean error of r²SCAN was 2.69 eV for 6 measured activation energies, none in HfO₂ (75% of their size, with all of ours too low). Differences between movers in one oxide were off by 2.33 eV, or 166% of their measured size. A measured one can include the cost of forming the defect, which a migration barrier doesn't.", "clean_boundary": {"method": "r²SCAN", "crystal": "monoclinic", "disorientation_deg": 180.0, "energy_J_m2": 0.522, "excess_volume_A": 0.12, "work_of_separation_J_m2": 2.94, "roomiest_hole_radius_A": 2.12, "roomiest_hole_radius_in_the_bulk_A": 2.03, "repeat_in_coincidence_cells": 1, "found_by": "A search of 1,530 trials on interatomic potentials, ranked by the learned PET-MAD, varied the grains' slide, the boundary's number of atoms and its repeat, at the crystal's composition. r²SCAN relaxed the lowest candidates, and this is the lowest of those that ended soundly, or the simplest that ties with it."}, "gap_of_the_perfect_crystal_eV": {"r²SCAN": 4.59, "HSE06": 5.68, "DD-PBE0": 6.15, "PBEsol": 4.0}, "in_the_perfect_crystal": [{"defect": "Zr in place of Hf, with one Hf vacancy", "searched": {"PET-MAD": {"starts": 73, "forms": 73, "paths": 144}, "r²SCAN": {"forms": 44, "paths": 6}}, "forms": [{"form": "A", "Zr": {"neighbours_A": {"O": [1.91, 2.08, 2.17, 2.17, 2.27, 2.28, 2.34]}, "next_atom_beyond_those_A": 3.19, "Voronoi_volume_A3": 9.6, "from_the_nearest_Hf_site_A": 0.09, "Bader_charge_e": 2.62}, "emptiest_Hf_site_before_it_was_emptied": {"neighbours_A": {"O": [2.04, 2.05, 2.14, 2.14, 2.16, 2.24, 2.25]}, "next_atom_beyond_those_A": 3.31, "Voronoi_volume_A3": 9.2}, "nearest_atom_to_that_site_now_A": 2.14, "Zr_to_that_A": 3.83, "levels": {"r²SCAN": {"highest_filled": {"eV": 0.33, "share_near_the_defect": 0.72}, "lowest_empty": {"eV": 4.63, "share_near_the_defect": 0.03}}, "HSE06": {"highest_filled": {"eV": 0.34, "share_near_the_defect": 0.72}, "lowest_empty": {"eV": 5.73, "share_near_the_defect": 0.03}}}, "over_the_lowest_form_eV": {"r²SCAN": 0.0}}, {"form": "B", "Zr": {"neighbours_A": {"O": [1.93, 1.97, 2.07, 2.29, 2.31, 2.4, 2.45]}, "next_atom_beyond_those_A": 3.34, "Voronoi_volume_A3": 9.7, "from_the_nearest_Hf_site_A": 0.23, "Bader_charge_e": 2.65}, "emptiest_Hf_site_before_it_was_emptied": {"neighbours_A": {"O": [2.04, 2.05, 2.14, 2.14, 2.16, 2.24, 2.25]}, "next_atom_beyond_those_A": 3.31, "Voronoi_volume_A3": 9.2}, "nearest_atom_to_that_site_now_A": 2.14, "Zr_to_that_A": 3.09, "levels": {"r²SCAN": {"highest_filled": {"eV": 0.29, "share_near_the_defect": 0.76}, "lowest_empty": {"eV": 4.63, "share_near_the_defect": 0.01}}, "HSE06": {"highest_filled": {"eV": 0.31, "share_near_the_defect": 0.76}, "lowest_empty": {"eV": 5.72, "share_near_the_defect": 0.01}}}, "over_the_lowest_form_eV": {"r²SCAN": 0.02}}, {"form": "C", "Zr": {"neighbours_A": {"O": [1.91, 2.08, 2.17, 2.19, 2.21, 2.28, 2.36]}, "next_atom_beyond_those_A": 3.32, "Voronoi_volume_A3": 9.5, "from_the_nearest_Hf_site_A": 0.06, "Bader_charge_e": 2.63}, "emptiest_Hf_site_before_it_was_emptied": {"neighbours_A": {"O": [2.04, 2.05, 2.14, 2.14, 2.16, 2.24, 2.25]}, "next_atom_beyond_those_A": 3.31, "Voronoi_volume_A3": 9.2}, "nearest_atom_to_that_site_now_A": 2.14, "Zr_to_that_A": 3.86, "levels": {"r²SCAN": {"highest_filled": {"eV": 0.29, "share_near_the_defect": 0.8}, "lowest_empty": {"eV": 4.63, "share_near_the_defect": 0.02}}}, "over_the_lowest_form_eV": {"r²SCAN": 0.03}}, {"form": "D", "Zr": {"neighbours_A": {"O": [1.99, 2.07, 2.11, 2.12, 2.27, 2.28, 2.36]}, "next_atom_beyond_those_A": 3.19, "Voronoi_volume_A3": 9.4, "from_the_nearest_Hf_site_A": 0.14, "Bader_charge_e": 2.66}, "emptiest_Hf_site_before_it_was_emptied": {"neighbours_A": {"O": [2.04, 2.05, 2.14, 2.14, 2.16, 2.24, 2.25]}, "next_atom_beyond_those_A": 3.31, "Voronoi_volume_A3": 9.2}, "nearest_atom_to_that_site_now_A": 2.14, "Zr_to_that_A": 3.28, "levels": {"r²SCAN": {"highest_filled": {"eV": 0.33, "share_near_the_defect": 0.72}, "lowest_empty": {"eV": 4.62, "share_near_the_defect": 0.04}}}, "over_the_lowest_form_eV": {"r²SCAN": 0.05}}, {"form": "E", "Zr": {"neighbours_A": {"O": [1.91, 2.05, 2.08, 2.11, 2.15]}, "next_atom_beyond_those_A": 2.75, "Voronoi_volume_A3": 10.6, "from_the_nearest_Hf_site_A": 1.39, "Bader_charge_e": 2.61}, "emptiest_Hf_site_before_it_was_emptied": {"neighbours_A": {"O": [2.04, 2.05, 2.14, 2.14, 2.16, 2.24, 2.25]}, "next_atom_beyond_those_A": 3.31, "Voronoi_volume_A3": 9.2}, "nearest_atom_to_that_site_now_A": 2.07, "Zr_to_that_A": 2.46, "levels": {"r²SCAN": {"highest_filled": {"eV": 0.24, "share_near_the_defect": 0.54}, "lowest_empty": {"eV": 4.59, "share_near_the_defect": 0.16}}}, "over_the_lowest_form_eV": {"r²SCAN": 1.22}}], "main_hops": [{"hop": 1, "between_forms": ["E", "D"], "atoms_that_move_A": [["Zr", 2.34]], "Zr_at_the_top": {"neighbours_A": {"O": [1.88, 1.95, 2.0]}, "next_atom_beyond_those_A": 2.64, "Voronoi_volume_A3": 12.2, "Bader_charge_e": 2.57}, "levels": {"r²SCAN": {"highest_filled": {"eV": 0.15, "share_near_the_defect": 0.18}, "lowest_empty": {"eV": 4.61, "share_near_the_defect": 0.08}}, "HSE06": {"highest_filled": {"eV": 0.16, "share_near_the_defect": 0.18}, "lowest_empty": {"eV": 5.71, "share_near_the_defect": 0.06}}}, "top_over_its_two_ends_eV": {"r²SCAN": [1.6, 2.77]}, "top_over_the_lowest_form_eV": {"r²SCAN": 2.82}}], "lowest_route_in_any_direction": {"hops_in_a_repeat": 12, "repeat_A": 5.29, "highest_hop": 1, "migration_barrier_eV": {"r²SCAN": 2.82, "HSE06": 2.93, "DD-PBE0": 2.91, "PBEsol": 2.7}}}], "at_the_boundary": [{"defect": "Zr in place of Hf, with one Hf vacancy", "searched": {"PET-MAD": {"starts": 99, "forms": 109, "paths": 158}, "r²SCAN": {"forms": 48, "paths": 29, "further_tops_looked_at": 2}}, "forms": [{"form": "A", "Zr": {"height_A": 0.0, "neighbours_A": {"O": [1.91, 2.05, 2.25, 2.25, 2.26, 2.32]}, "next_atom_beyond_those_A": 2.51, "Voronoi_volume_A3": 9.6, "from_the_nearest_Hf_site_A": 0.11, "Bader_charge_e": 2.64}, "emptiest_Hf_site_before_it_was_emptied": {"height_A": 0.0, "neighbours_A": {"O": [2.0, 2.0, 2.08, 2.08, 2.14, 2.14]}, "next_atom_beyond_those_A": 3.24, "Voronoi_volume_A3": 9.6}, "nearest_atom_to_that_site_now_A": 2.02, "Zr_to_that_A": 3.68, "levels": {"r²SCAN": {"highest_filled": {"eV": 1.15, "share_near_the_defect": 0.69}, "lowest_empty": {"eV": 4.4, "share_near_the_defect": 0.0}}, "HSE06": {"highest_filled": {"eV": 1.24, "share_near_the_defect": 0.69}, "lowest_empty": {"eV": 5.5, "share_near_the_defect": 0.0}}}, "over_the_lowest_form_eV": {"r²SCAN": 0.0}}, {"form": "B", "Zr": {"height_A": 0.01, "neighbours_A": {"O": [2.05, 2.09, 2.13, 2.2, 2.2, 2.3, 2.41, 2.63]}, "next_atom_beyond_those_A": 3.43, "Voronoi_volume_A3": 9.5, "from_the_nearest_Hf_site_A": 0.18, "Bader_charge_e": 2.71}, "emptiest_Hf_site_before_it_was_emptied": {"height_A": 0.0, "neighbours_A": {"O": [2.0, 2.0, 2.08, 2.08, 2.14, 2.14]}, "next_atom_beyond_those_A": 3.24, "Voronoi_volume_A3": 9.6}, "nearest_atom_to_that_site_now_A": 2.03, "Zr_to_that_A": 3.33, "levels": {"r²SCAN": {"highest_filled": {"eV": 1.18, "share_near_the_defect": 0.66}, "lowest_empty": {"eV": 4.4, "share_near_the_defect": 0.0}}, "HSE06": {"highest_filled": {"eV": 1.28, "share_near_the_defect": 0.67}, "lowest_empty": {"eV": 5.5, "share_near_the_defect": 0.0}}}, "over_the_lowest_form_eV": {"r²SCAN": 0.06}}, {"form": "C", "Zr": {"height_A": 0.1, "neighbours_A": {"O": [1.95, 2.02, 2.07, 2.25, 2.38, 2.46, 2.56, 2.57]}, "next_atom_beyond_those_A": 3.42, "Voronoi_volume_A3": 9.7, "from_the_nearest_Hf_site_A": 0.13, "Bader_charge_e": 2.66}, "emptiest_Hf_site_before_it_was_emptied": {"height_A": 2.42, "neighbours_A": {"O": [2.03, 2.06, 2.13, 2.13, 2.19, 2.27, 2.28]}, "next_atom_beyond_those_A": 3.3, "Voronoi_volume_A3": 9.3}, "nearest_atom_to_that_site_now_A": 2.05, "Zr_to_that_A": 3.31, "levels": {"r²SCAN": {"highest_filled": {"eV": 1.05, "share_near_the_defect": 0.75}, "lowest_empty": {"eV": 4.33, "share_near_the_defect": 0.0}}}, "over_the_lowest_form_eV": {"r²SCAN": 0.08}}, {"form": "D", "Zr": {"height_A": 0.0, "neighbours_A": {"O": [2.01, 2.02, 2.1, 2.1, 2.12, 2.12]}, "next_atom_beyond_those_A": 3.1, "Voronoi_volume_A3": 9.5, "from_the_nearest_Hf_site_A": 0.01, "Bader_charge_e": 2.66}, "emptiest_Hf_site_before_it_was_emptied": {"height_A": 0.0, "neighbours_A": {"O": [2.0, 2.0, 2.08, 2.08, 2.14, 2.14]}, "next_atom_beyond_those_A": 3.24, "Voronoi_volume_A3": 9.6}, "nearest_atom_to_that_site_now_A": 2.03, "Zr_to_that_A": 5.18, "levels": {"r²SCAN": {"highest_filled": {"eV": 1.18, "share_near_the_defect": 0.78}, "lowest_empty": {"eV": 4.4, "share_near_the_defect": 0.0}}}, "over_the_lowest_form_eV": {"r²SCAN": 0.18}}, {"form": "E", "Zr": {"height_A": 0.17, "neighbours_A": {"O": [1.98, 1.99, 2.09, 2.18, 2.26]}, "next_atom_beyond_those_A": 2.5, "Voronoi_volume_A3": 10.8, "from_the_nearest_Hf_site_A": 1.99, "Bader_charge_e": 2.62}, "emptiest_Hf_site_before_it_was_emptied": {"height_A": 0.0, "neighbours_A": {"O": [2.0, 2.0, 2.08, 2.08, 2.14, 2.14]}, "next_atom_beyond_those_A": 3.24, "Voronoi_volume_A3": 9.6}, "nearest_atom_to_that_site_now_A": 1.96, "Zr_to_that_A": 2.1, "levels": {"r²SCAN": {"highest_filled": {"eV": 1.11, "share_near_the_defect": 0.6}, "lowest_empty": {"eV": 4.38, "share_near_the_defect": 0.0}}}, "over_the_lowest_form_eV": {"r²SCAN": 3.12}}, {"form": "F", "Zr": {"height_A": 0.03, "neighbours_A": {"O": [2.02, 2.03, 2.03, 2.05, 2.2, 2.2]}, "next_atom_beyond_those_A": 3.26, "Voronoi_volume_A3": 9.8, "from_the_nearest_Hf_site_A": 0.1, "Bader_charge_e": 2.65}, "emptiest_Hf_site_before_it_was_emptied": {"height_A": 0.0, "neighbours_A": {"O": [2.0, 2.0, 2.08, 2.08, 2.14, 2.14]}, "next_atom_beyond_those_A": 3.24, "Voronoi_volume_A3": 9.6}, "nearest_atom_to_that_site_now_A": 1.96, "Zr_to_that_A": 5.11, "host_atoms_well_off_their_sites": 1, "levels": {"r²SCAN": {"highest_filled": {"eV": 1.09, "share_near_the_defect": 0.59}, "lowest_empty": {"eV": 4.36, "share_near_the_defect": 0.0}}}, "over_the_lowest_form_eV": {"r²SCAN": 3.26}}], "main_hops": [{"hop": 1, "between_forms": ["B", "E"], "atoms_that_move_A": [["Zr", 1.82]], "Zr_at_the_top": {"height_A": 0.15, "neighbours_A": {"O": [1.94, 1.97, 2.04, 2.21, 2.26]}, "next_atom_beyond_those_A": 2.95, "Voronoi_volume_A3": 11.3, "Bader_charge_e": 2.66}, "levels": {"r²SCAN": {"highest_filled": {"eV": 1.08, "share_near_the_defect": 0.26}, "lowest_empty": {"eV": 4.39, "share_near_the_defect": 0.0}}, "HSE06": {"highest_filled": {"eV": 1.16, "share_near_the_defect": 0.23}, "lowest_empty": {"eV": 5.49, "share_near_the_defect": 0.0}}}, "top_over_its_two_ends_eV": {"r²SCAN": [3.26, 0.19]}, "top_over_the_lowest_form_eV": {"r²SCAN": 3.31}}, {"hop": 2, "between_forms": ["one that isn't listed", "one that isn't listed"], "atoms_that_move_A": [["Hf", 1.9]], "Hf_at_the_top": {"height_A": 0.04, "neighbours_A": {"O": [1.96, 1.98, 2.1, 2.14, 2.19]}, "next_atom_beyond_those_A": 2.67, "Voronoi_volume_A3": 10.8, "Bader_charge_e": 2.69}, "levels": {"r²SCAN": {"highest_filled": {"eV": 1.15, "share_near_the_defect": 0.66}, "lowest_empty": {"eV": 4.36, "share_near_the_defect": 0.0}}}, "top_over_the_lowest_form_eV": {"r²SCAN": 3.37}}, {"hop": 3, "between_forms": ["one that isn't listed", "one that isn't listed"], "atoms_that_move_A": [["Hf", 1.78]], "Hf_at_the_top": {"height_A": 0.16, "neighbours_A": {"O": [1.95, 1.97, 2.02, 2.14, 2.19]}, "next_atom_beyond_those_A": 2.93, "Voronoi_volume_A3": 10.9, "Bader_charge_e": 2.7}, "levels": {"r²SCAN": {"highest_filled": {"eV": 1.07, "share_near_the_defect": 0.56}, "lowest_empty": {"eV": 4.38, "share_near_the_defect": 0.0}}}, "top_over_the_lowest_form_eV": {"r²SCAN": 3.42}}, {"hop": 4, "between_forms": ["one that isn't listed", "one that isn't listed"], "atoms_that_move_A": [["Hf", 1.8]], "Hf_at_the_top": {"height_A": 0.15, "neighbours_A": {"O": [1.95, 1.97, 2.02, 2.15, 2.2]}, "next_atom_beyond_those_A": 2.94, "Voronoi_volume_A3": 10.9, "Bader_charge_e": 2.7}, "levels": {"r²SCAN": {"highest_filled": {"eV": 1.08, "share_near_the_defect": 0.29}, "lowest_empty": {"eV": 4.38, "share_near_the_defect": 0.0}}, "HSE06": {"highest_filled": {"eV": 1.16, "share_near_the_defect": 0.26}, "lowest_empty": {"eV": 5.48, "share_near_the_defect": 0.0}}}, "top_over_the_lowest_form_eV": {"r²SCAN": 3.44}}, {"hop": 5, "between_forms": ["D", "F"], "atoms_that_move_A": [["Hf", 1.78]], "Hf_at_the_top": {"height_A": 0.15, "neighbours_A": {"O": [1.95, 1.97, 2.03, 2.14, 2.2]}, "next_atom_beyond_those_A": 2.93, "Voronoi_volume_A3": 10.9, "Bader_charge_e": 2.7}, "levels": {"r²SCAN": {"highest_filled": {"eV": 1.08, "share_near_the_defect": 0.32}, "lowest_empty": {"eV": 4.38, "share_near_the_defect": 0.0}}, "HSE06": {"highest_filled": {"eV": 1.16, "share_near_the_defect": 0.28}, "lowest_empty": {"eV": 5.48, "share_near_the_defect": 0.0}}}, "top_over_its_two_ends_eV": {"r²SCAN": [3.27, 0.19]}, "top_over_the_lowest_form_eV": {"r²SCAN": 3.44}}], "lowest_route_along_[100]": {"hops_in_a_repeat": 26, "repeat_A": {"[100]": 5.11, "[010]": 0.0}, "highest_hop": 5, "migration_barrier_eV": {"r²SCAN": 3.44, "HSE06": 3.38, "DD-PBE0": 3.36, "PBEsol": 3.3}}, "lowest_route_along_[010]": {"hops_in_a_repeat": 18, "repeat_A": {"[100]": 0.0, "[010]": 5.18}, "highest_hop": 1, "migration_barrier_eV": {"r²SCAN": 3.31, "HSE06": 3.28, "DD-PBE0": 3.26, "PBEsol": 3.19}}}], "result": {"in the perfect crystal": {"migration_barrier_eV": {"r²SCAN": 2.82, "HSE06": 2.93, "DD-PBE0": 2.91, "PBEsol": 2.7}}, "along [100]": {"migration_barrier_eV": {"r²SCAN": 3.44, "HSE06": 3.38, "DD-PBE0": 3.36, "PBEsol": 3.3}}, "along [010]": {"migration_barrier_eV": {"r²SCAN": 3.31, "HSE06": 3.28, "DD-PBE0": 3.26, "PBEsol": 3.19}}, "easiest_direction_less_the_perfect_crystal_eV": {"r²SCAN": 0.49, "HSE06": 0.36, "DD-PBE0": 0.36, "PBEsol": 0.49}, "agreement": "The methods agree on the sign. In r²SCAN, HSE06, DD-PBE0 and PBEsol the migration barrier is higher along the boundary. They span 0.13 eV, or 27% of the largest. A charged cell gives no segregation energy, so this doesn't say whether the boundary carries more or less than the crystal. A barrier can be higher only because the defect is bound.", "log10_rates": {"about": "The common logarithm of (kT/h) exp(−E/kT), per second, with that migration barrier as E. The prefactor is assumed, and entropies and correlation are left out, so it may be off by a few powers of ten. It's for a defect that is already there.", "at_400_C": {"easiest direction": {"r²SCAN": -11.6, "HSE06": -11.4, "DD-PBE0": -11.3, "PBEsol": -10.7, "spread": 0.9}, "perfect crystal": {"r²SCAN": -8.0, "HSE06": -8.8, "DD-PBE0": -8.6, "PBEsol": -7.1, "spread": 1.7}}, "at_1000_C": {"easiest direction": {"r²SCAN": 0.3, "HSE06": 0.4, "DD-PBE0": 0.5, "PBEsol": 0.8, "spread": 0.5}, "perfect crystal": {"r²SCAN": 2.3, "HSE06": 1.8, "DD-PBE0": 1.9, "PBEsol": 2.7, "spread": 0.9}}}}, "structures": {"of": "Zr in place of Hf, with one Hf vacancy, at the boundary, relaxed in r²SCAN", "cell_A": [[10.2269, 5.1817, 0.0], [0.0, 10.3634, 0.0], [0.0, -0.7839, 36.7928]], "boundary_at_z_A": 18.4, "symbols": "O O O O O O O O O O O O O O O O O O O O O O O O O O O O O O O O Hf Hf Hf Hf Hf Hf Hf Hf O O O O O O O O O O O O O O O O O O O O O O O O O O O O O O O O O O O O O O O O O O O O O O O O O O O O O O O O O O O O O O O O O O O O O O O O O O O O O O O O O O O O O O O O O O O O O O O O O O O O O O O O O O O O O O O O O O O O O O O O O O O O O O O O O O O O O O O O O O O O O O O O O O O O O O O O O O O O O O O O O O O O O O O O O O O O O O O O O O O O O O O O O O O O O O O O Hf Hf Hf Hf Hf Hf Hf Hf Hf Hf Hf Hf Hf Hf Hf Hf Hf Hf Hf Hf Hf Hf Hf Hf Hf Hf Hf Hf Hf Hf Hf Hf Hf Hf Hf Hf Hf Hf Hf Hf Hf Hf Hf Hf Hf Hf Hf Hf Hf Hf Hf Hf Hf Hf Hf Hf Hf Hf Hf Hf Hf Hf Hf Hf Hf Hf Hf Hf Hf Hf Hf Hf Hf Hf Hf Hf Hf Hf Hf Hf Hf Hf Hf Hf Hf Hf Hf Hf Hf Hf Hf Hf Hf Hf Hf Hf Hf Hf Hf Hf Hf Hf Zr", "lowest_form_A": [[4.08, 4.1, 0.68], [1.13, 1.26, 1.16], [1.46, 3.83, 1.49], [3.5, 1.05, 1.92], [3.5, 3.74, 34.87], [1.46, 0.96, 35.31], [1.13, 3.53, 35.64], [4.08, 0.69, 36.11], [4.08, 9.28, 0.68], [1.13, 6.44, 1.16], [1.46, 9.01, 1.49], [3.5, 6.23, 1.92], [3.5, 8.92, 34.87], [1.46, 6.14, 35.31], [1.13, 8.71, 35.64], [4.08, 5.88, 36.11], [9.2, 9.28, 0.68], [6.24, 6.44, 1.16], [6.58, 9.01, 1.49], [8.61, 6.23, 1.92], [8.61, 8.92, 34.87], [6.58, 6.14, 35.31], [6.24, 8.71, 35.64], [9.2, 5.88, 36.11], [9.2, 14.46, 0.68], [6.24, 11.62, 1.16], [6.58, 14.19, 1.49], [8.61, 11.42, 1.92], [8.61, 14.1, 34.87], [6.58, 11.32, 35.31], [6.24, 13.89, 35.64], [9.2, 11.06, 36.11], [2.67, 0.2, 0.0], [0.33, 2.79, 0.0], [2.67, 5.38, 0.0], [0.33, 7.97, 0.0], [7.79, 5.38, 0.0], [5.44, 7.97, 0.0], [7.79, 10.56, 0.0], [5.44, 13.15, 0.0], [3.83, 3.59, 3.24], [0.64, 1.28, 3.78], [1.09, 3.93, 4.08], [3.01, 1.62, 4.65], [3.43, 4.23, 5.82], [0.2, 1.33, 6.42], [0.66, 3.86, 6.69], [2.54, 0.93, 7.31], [3.0, 3.52, 8.42], [4.86, 1.25, 9.05], [0.22, 3.91, 9.31], [2.09, 1.67, 9.94], [2.55, 4.25, 11.04], [4.43, 1.34, 11.67], [4.89, 3.87, 11.95], [1.67, 0.94, 12.54], [2.1, 3.55, 13.7], [4.0, 1.24, 14.28], [4.44, 3.88, 14.59], [1.27, 1.6, 15.13], [1.65, 4.19, 16.4], [3.7, 1.38, 16.9], [3.98, 3.91, 17.25], [1.02, 1.06, 17.71], [1.04, 3.74, 19.08], [3.98, 0.9, 19.56], [3.7, 3.43, 19.9], [1.65, 0.62, 20.41], [1.27, 3.2, 21.67], [4.44, 0.92, 22.21], [4.0, 3.56, 22.51], [2.1, 1.25, 23.1], [1.67, 3.85, 24.26], [4.89, 0.92, 24.85], [4.43, 3.45, 25.12], [2.55, 0.54, 25.76], [2.09, 3.13, 26.86], [0.22, 0.89, 27.49], [4.86, 3.54, 27.74], [3.0, 1.28, 28.37], [2.54, 3.86, 29.48], [0.66, 0.93, 30.1], [0.2, 3.46, 30.37], [3.43, 0.56, 30.97], [3.01, 3.17, 32.14], [1.09, 0.86, 32.71], [0.64, 3.51, 33.01], [3.83, 1.2, 33.55], [3.83, 8.77, 3.24], [0.64, 6.46, 3.78], [1.09, 9.11, 4.09], [3.01, 6.8, 4.65], [3.43, 9.41, 5.82], [0.2, 6.51, 6.42], [0.66, 9.04, 6.7], [2.54, 6.11, 7.31], [3.0, 8.7, 8.42], [4.87, 6.44, 9.05], [0.22, 9.09, 9.32], [2.1, 6.85, 9.94], [2.55, 9.43, 11.05], [4.43, 6.52, 11.67], [4.89, 9.06, 11.95], [1.66, 6.13, 12.54], [2.07, 8.76, 13.72], [4.0, 6.42, 14.28], [4.43, 9.07, 14.6], [1.25, 6.78, 15.11], [1.51, 9.23, 16.48], [3.62, 6.56, 16.87], [3.92, 9.12, 17.23], [1.0, 6.27, 17.68], [1.0, 8.89, 19.12], [3.91, 6.04, 19.55], [3.63, 8.59, 19.92], [1.52, 5.93, 20.29], [1.25, 8.38, 21.69], [4.43, 6.09, 22.19], [4.0, 8.74, 22.52], [2.07, 6.4, 23.08], [1.66, 9.03, 24.26], [4.89, 6.1, 24.84], [4.43, 8.64, 25.12], [2.55, 5.73, 25.74], [2.1, 8.31, 26.86], [0.22, 6.07, 27.48], [4.87, 8.72, 27.74], [3.0, 6.46, 28.37], [2.54, 9.05, 29.48], [0.66, 6.11, 30.1], [0.2, 8.64, 30.37], [3.43, 5.74, 30.97], [3.01, 8.35, 32.14], [1.09, 6.05, 32.71], [0.64, 8.69, 33.01], [3.83, 6.38, 33.55], [8.95, 8.77, 3.24], [5.76, 6.46, 3.78], [6.2, 9.11, 4.08], [8.12, 6.8, 4.65], [8.54, 9.41, 5.82], [5.31, 6.51, 6.42], [5.78, 9.04, 6.7], [7.66, 6.12, 7.31], [8.11, 8.71, 8.43], [9.98, 6.44, 9.05], [5.34, 9.09, 9.32], [7.21, 6.84, 9.93], [7.65, 9.41, 11.07], [9.54, 6.52, 11.68], [10.01, 9.05, 11.92], [6.79, 6.15, 12.54], [7.18, 8.78, 13.78], [9.11, 6.46, 14.3], [9.6, 9.06, 14.54], [6.36, 6.76, 15.12], [6.6, 9.15, 16.54], [8.56, 6.43, 16.88], [9.01, 9.23, 17.08], [6.04, 6.26, 17.69], [6.04, 8.9, 19.1], [9.0, 5.93, 19.72], [8.56, 8.73, 19.9], [6.59, 6.01, 20.25], [6.37, 8.4, 21.67], [9.6, 6.1, 22.25], [9.1, 8.69, 22.5], [7.18, 6.37, 23.01], [6.79, 9.01, 24.25], [10.01, 6.11, 24.87], [9.54, 8.64, 25.12], [7.65, 5.75, 25.73], [7.21, 8.32, 26.86], [5.34, 6.07, 27.48], [9.98, 8.72, 27.74], [8.11, 6.45, 28.36], [7.66, 9.04, 29.48], [5.78, 6.11, 30.1], [5.31, 8.64, 30.37], [8.54, 5.74, 30.97], [8.12, 8.36, 32.14], [6.2, 6.05, 32.71], [5.76, 8.69, 33.01], [8.95, 6.38, 33.55], [8.95, 13.95, 3.24], [5.76, 11.64, 3.78], [6.2, 14.29, 4.08], [8.12, 11.98, 4.65], [8.54, 14.59, 5.83], [5.31, 11.69, 6.42], [5.78, 14.22, 6.7], [7.65, 11.3, 7.31], [8.11, 13.89, 8.43], [9.98, 11.62, 9.05], [5.34, 14.27, 9.32], [7.21, 12.02, 9.94], [7.66, 14.61, 11.07], [9.53, 11.71, 11.67], [10.0, 14.24, 11.95], [6.78, 11.31, 12.54], [7.18, 13.94, 13.71], [9.1, 11.6, 14.28], [9.54, 14.27, 14.6], [6.39, 11.93, 15.13], [6.67, 14.47, 16.44], [8.79, 11.82, 16.87], [9.06, 14.31, 17.28], [6.18, 11.4, 17.72], [6.18, 14.13, 19.07], [9.06, 11.21, 19.51], [8.78, 13.71, 19.92], [6.67, 11.05, 20.35], [6.39, 13.59, 21.66], [9.54, 11.25, 22.2], [9.1, 13.93, 22.51], [7.18, 11.58, 23.08], [6.78, 14.21, 24.26], [10.0, 11.28, 24.85], [9.53, 13.81, 25.12], [7.66, 10.91, 25.73], [7.21, 13.5, 26.86], [5.34, 11.25, 27.48], [9.98, 13.9, 27.74], [8.11, 11.63, 28.36], [7.65, 14.22, 29.48], [5.78, 11.3, 30.1], [5.31, 13.83, 30.37], [8.54, 10.92, 30.97], [8.12, 13.54, 32.14], [6.2, 11.23, 32.71], [5.76, 13.87, 33.01], [8.95, 11.57, 33.55], [5.06, 4.98, 2.43], [2.24, 2.36, 2.84], [4.66, 2.83, 5.07], [1.77, 0.22, 5.49], [4.22, 4.96, 7.7], [1.32, 2.37, 8.12], [3.77, 2.82, 10.33], [0.88, 0.22, 10.76], [3.33, -0.22, 12.97], [0.44, 2.36, 13.39], [2.86, 2.82, 15.61], [0.03, 0.3, 16.17], [4.86, 2.4, 18.4], [0.04, 4.49, 20.6], [2.86, 1.98, 21.19], [0.44, 2.43, 23.4], [3.32, -0.17, 23.84], [0.88, 4.58, 26.03], [3.77, 1.98, 26.46], [1.32, 2.42, 28.67], [4.22, -0.16, 29.09], [1.77, -0.6, 31.31], [4.66, 1.97, 31.73], [2.24, 2.43, 33.96], [5.06, -0.19, 34.36], [5.06, 10.17, 2.43], [2.24, 7.54, 2.84], [4.66, 8.01, 5.07], [1.77, 5.4, 5.48], [4.21, 10.14, 7.7], [1.32, 7.55, 8.13], [3.78, 8.0, 10.33], [0.88, 5.41, 10.76], [3.32, 4.96, 12.96], [0.42, 7.55, 13.4], [2.81, 8.02, 15.6], [0.0, 5.34, 16.01], [2.36, 4.94, 18.39], [4.72, 7.58, 18.4], [0.0, 9.82, 20.79], [2.81, 7.14, 21.19], [0.42, 7.6, 23.39], [3.33, 5.01, 23.82], [0.88, 9.75, 26.04], [3.78, 7.16, 26.46], [1.32, 7.6, 28.67], [4.21, 5.02, 29.1], [1.77, 4.58, 31.31], [4.66, 7.15, 31.73], [2.24, 7.62, 33.96], [5.06, 4.99, 34.36], [10.17, 10.17, 2.43], [7.35, 7.54, 2.83], [9.77, 8.01, 5.06], [6.88, 5.4, 5.48], [9.33, 10.14, 7.7], [6.44, 7.55, 8.12], [8.89, 8.0, 10.33], [6.0, 5.4, 10.77], [8.45, 4.97, 12.99], [5.56, 7.55, 13.41], [8.03, 7.98, 15.68], [5.14, 5.38, 15.99], [7.61, 5.16, 18.38], [5.14, 9.78, 20.8], [8.03, 7.18, 21.12], [5.56, 7.61, 23.38], [8.44, 5.03, 23.82], [6.0, 9.75, 26.03], [8.89, 7.16, 26.47], [6.44, 7.6, 28.67], [9.33, 5.02, 29.1], [6.88, 4.58, 31.31], [9.77, 7.15, 31.73], [7.35, 7.62, 33.96], [10.17, 4.99, 34.36], [10.17, 15.35, 2.43], [7.35, 12.72, 2.84], [9.77, 13.19, 5.07], [6.88, 10.58, 5.49], [9.33, 15.32, 7.7], [6.44, 12.73, 8.13], [8.88, 13.19, 10.34], [6.0, 10.58, 10.76], [8.44, 10.13, 12.97], [5.55, 12.72, 13.39], [7.98, 13.23, 15.61], [5.19, 10.52, 16.03], [7.61, 10.0, 18.42], [9.88, 12.76, 18.4], [5.19, 15.0, 20.76], [7.98, 12.29, 21.19], [5.55, 12.8, 23.4], [8.46, 10.18, 23.8], [6.0, 14.94, 26.03], [8.88, 12.34, 26.46], [6.44, 12.79, 28.67], [9.33, 10.2, 29.09], [6.88, 9.76, 31.31], [9.77, 12.33, 31.73], [7.35, 12.8, 33.96], [10.17, 10.17, 34.36], [2.36, -0.12, 18.39]], "top_of_the_easiest_route_A": [[4.08, 4.1, 0.68], [1.13, 1.26, 1.16], [1.46, 3.83, 1.49], [3.5, 1.05, 1.92], [3.5, 3.74, 34.87], [1.46, 0.96, 35.31], [1.13, 3.53, 35.64], [4.08, 0.69, 36.11], [4.08, 9.28, 0.68], [1.13, 6.44, 1.16], [1.46, 9.01, 1.49], [3.5, 6.23, 1.92], [3.5, 8.92, 34.87], [1.46, 6.14, 35.31], [1.13, 8.71, 35.64], [4.08, 5.88, 36.11], [9.2, 9.28, 0.68], [6.24, 6.44, 1.16], [6.58, 9.01, 1.49], [8.61, 6.23, 1.92], [8.61, 8.92, 34.87], [6.58, 6.14, 35.31], [6.24, 8.71, 35.64], [9.2, 5.88, 36.11], [9.2, 14.46, 0.68], [6.24, 11.62, 1.16], [6.58, 14.19, 1.49], [8.61, 11.42, 1.92], [8.61, 14.1, 34.87], [6.58, 11.32, 35.31], [6.24, 13.89, 35.64], [9.2, 11.06, 36.11], [2.67, 0.2, 0.0], [0.33, 2.79, 0.0], [2.67, 5.38, 0.0], [0.33, 7.97, 0.0], [7.79, 5.38, 0.0], [5.44, 7.97, 0.0], [7.79, 10.56, 0.0], [5.44, 13.15, 0.0], [3.83, 3.59, 3.23], [0.64, 1.29, 3.78], [1.08, 3.94, 4.08], [3.0, 1.64, 4.65], [3.42, 4.26, 5.8], [0.19, 1.35, 6.41], [0.66, 3.88, 6.68], [2.52, 0.94, 7.3], [2.99, 3.54, 8.39], [4.85, 1.28, 9.03], [0.21, 3.93, 9.29], [2.08, 1.7, 9.92], [2.54, 4.29, 11.01], [4.42, 1.37, 11.63], [4.88, 3.9, 11.88], [1.64, 0.99, 12.52], [2.04, 3.65, 13.68], [3.96, 1.34, 14.22], [4.46, 3.96, 14.48], [1.24, 1.64, 15.09], [1.45, 4.05, 16.45], [3.52, 1.45, 16.74], [3.84, 4.1, 17.01], [0.92, 1.17, 17.68], [0.89, 3.72, 19.05], [3.88, 0.58, 20.02], [3.34, 3.08, 19.63], [1.44, 1.0, 20.3], [1.28, 3.25, 21.74], [4.51, 0.85, 22.4], [3.97, 3.48, 22.45], [2.05, 1.13, 23.11], [1.69, 3.78, 24.29], [4.92, 0.89, 24.94], [4.43, 3.42, 25.1], [2.56, 0.51, 25.79], [2.11, 3.1, 26.88], [0.23, 0.86, 27.5], [4.87, 3.51, 27.74], [3.01, 1.25, 28.39], [2.55, 3.84, 29.49], [0.67, 0.91, 30.11], [0.2, 3.44, 30.38], [3.43, 0.54, 30.99], [3.01, 3.16, 32.15], [1.09, 0.85, 32.72], [0.65, 3.5, 33.02], [3.84, 1.2, 33.56], [3.83, 8.77, 3.23], [0.64, 6.47, 3.78], [1.08, 9.12, 4.08], [3.0, 6.82, 4.65], [3.42, 9.44, 5.8], [0.19, 6.53, 6.41], [0.66, 9.06, 6.68], [2.52, 6.13, 7.3], [2.99, 8.72, 8.4], [4.85, 6.46, 9.04], [0.21, 9.12, 9.29], [2.08, 6.89, 9.92], [2.54, 9.48, 11.01], [4.4, 6.56, 11.65], [4.88, 9.09, 11.9], [1.65, 6.17, 12.5], [2.08, 8.77, 13.65], [3.96, 6.47, 14.27], [4.42, 9.15, 14.53], [1.24, 6.76, 15.1], [1.44, 9.24, 16.29], [3.55, 6.64, 16.9], [3.99, 9.16, 17.16], [0.97, 6.23, 17.7], [1.02, 8.9, 19.12], [3.92, 5.85, 19.48], [3.83, 8.34, 20.06], [1.56, 5.82, 20.33], [1.32, 8.4, 21.7], [4.42, 6.01, 22.23], [4.04, 8.69, 22.59], [2.05, 6.34, 23.1], [1.69, 8.97, 24.3], [4.89, 6.05, 24.87], [4.43, 8.59, 25.17], [2.56, 5.7, 25.74], [2.1, 8.28, 26.88], [0.24, 6.04, 27.5], [4.88, 8.69, 27.77], [3.0, 6.42, 28.39], [2.54, 9.02, 29.5], [0.67, 6.09, 30.11], [0.2, 8.62, 30.38], [3.43, 5.72, 30.98], [3.01, 8.34, 32.15], [1.09, 6.03, 32.72], [0.64, 8.68, 33.02], [3.84, 6.38, 33.56], [8.94, 8.78, 3.23], [5.75, 6.47, 3.78], [6.2, 9.12, 4.08], [8.11, 6.82, 4.65], [8.54, 9.44, 5.81], [5.3, 6.53, 6.41], [5.77, 9.06, 6.68], [7.64, 6.12, 7.31], [8.1, 8.72, 8.4], [9.96, 6.46, 9.04], [5.32, 9.12, 9.28], [7.19, 6.89, 9.93], [7.66, 9.47, 11.02], [9.52, 6.56, 11.66], [9.99, 9.09, 11.92], [6.74, 6.15, 12.53], [7.18, 8.78, 13.67], [9.08, 6.46, 14.26], [9.53, 9.11, 14.57], [6.32, 6.86, 15.12], [6.69, 9.34, 16.41], [8.68, 6.58, 16.87], [9.0, 9.14, 17.24], [6.04, 6.3, 17.7], [6.12, 8.87, 19.09], [8.99, 6.01, 19.53], [8.73, 8.55, 19.97], [6.63, 5.79, 20.34], [6.42, 8.27, 21.72], [9.56, 6.05, 22.22], [9.1, 8.69, 22.54], [7.2, 6.32, 23.1], [6.77, 8.99, 24.28], [10.02, 6.06, 24.88], [9.55, 8.6, 25.14], [7.68, 5.69, 25.77], [7.22, 8.27, 26.88], [5.34, 6.03, 27.5], [9.99, 8.69, 27.75], [8.12, 6.43, 28.39], [7.66, 9.03, 29.49], [5.78, 6.09, 30.11], [5.32, 8.62, 30.39], [8.55, 5.72, 30.98], [8.12, 8.34, 32.15], [6.21, 6.03, 32.72], [5.76, 8.68, 33.02], [8.95, 6.38, 33.56], [8.94, 13.96, 3.23], [5.75, 11.65, 3.78], [6.2, 14.3, 4.08], [8.11, 12.0, 4.65], [8.54, 14.62, 5.81], [5.3, 11.71, 6.41], [5.77, 14.24, 6.68], [7.64, 11.31, 7.3], [8.11, 13.9, 8.4], [9.96, 11.64, 9.04], [5.33, 14.3, 9.28], [7.19, 12.07, 9.93], [7.66, 14.66, 11.01], [9.52, 11.74, 11.66], [9.99, 14.27, 11.92], [6.76, 11.33, 12.52], [7.19, 13.95, 13.66], [9.08, 11.64, 14.28], [9.51, 14.3, 14.55], [6.34, 12.03, 15.12], [6.73, 14.62, 16.36], [8.71, 11.77, 16.89], [9.04, 14.31, 17.23], [5.99, 11.38, 17.76], [6.11, 14.06, 18.98], [9.07, 11.26, 19.55], [8.76, 13.79, 19.91], [6.77, 10.92, 20.43], [6.34, 13.48, 21.63], [9.56, 11.23, 22.21], [9.11, 13.85, 22.53], [7.23, 11.59, 23.12], [6.8, 14.18, 24.27], [10.01, 11.25, 24.86], [9.55, 13.78, 25.14], [7.69, 10.86, 25.78], [7.21, 13.45, 26.86], [5.35, 11.22, 27.52], [9.99, 13.87, 27.76], [8.13, 11.62, 28.39], [7.66, 14.21, 29.49], [5.79, 11.28, 30.12], [5.32, 13.81, 30.38], [8.55, 10.9, 30.98], [8.12, 13.52, 32.14], [6.21, 11.22, 32.72], [5.76, 13.86, 33.01], [8.95, 11.56, 33.56], [5.06, 4.99, 2.43], [2.24, 2.36, 2.83], [4.66, 2.84, 5.06], [1.76, 0.23, 5.48], [4.21, 4.98, 7.68], [1.31, 2.39, 8.11], [3.76, 2.85, 10.3], [0.86, 0.25, 10.74], [3.32, -0.17, 12.94], [0.41, 2.4, 13.37], [2.88, 2.94, 15.51], [0.05, 0.22, 15.98], [0.02, 4.56, 20.8], [2.91, 1.95, 21.39], [0.41, 2.4, 23.43], [3.37, -0.22, 23.91], [0.9, 4.54, 26.04], [3.79, 1.95, 26.49], [1.34, 2.4, 28.68], [4.23, -0.19, 29.12], [1.77, -0.62, 31.32], [4.67, 1.95, 31.74], [2.24, 2.43, 33.96], [5.06, -0.2, 34.36], [5.06, 10.17, 2.43], [2.24, 7.54, 2.83], [4.66, 8.02, 5.06], [1.76, 5.41, 5.48], [4.21, 10.16, 7.68], [1.31, 7.58, 8.11], [3.76, 8.04, 10.31], [0.86, 5.44, 10.74], [3.32, 5.02, 12.91], [0.43, 7.58, 13.39], [2.85, 8.11, 15.6], [-0.0, 5.41, 16.0], [2.4, 4.89, 18.31], [4.67, 7.64, 18.37], [0.17, 9.79, 20.67], [2.86, 7.03, 21.23], [0.44, 7.59, 23.42], [3.34, 4.96, 23.82], [0.89, 9.72, 26.06], [3.77, 7.12, 26.49], [1.33, 7.58, 28.69], [4.22, 4.99, 29.11], [1.77, 4.56, 31.32], [4.66, 7.13, 31.74], [2.24, 7.61, 33.96], [5.06, 4.98, 34.36], [10.17, 10.17, 2.43], [7.35, 7.54, 2.83], [9.77, 8.02, 5.06], [6.87, 5.41, 5.48], [9.32, 10.16, 7.68], [6.43, 7.58, 8.11], [8.87, 8.03, 10.31], [5.98, 5.44, 10.74], [8.42, 5.0, 12.94], [5.51, 7.6, 13.38], [7.93, 8.04, 15.57], [5.07, 5.41, 16.0], [7.44, 4.97, 18.35], [9.74, 7.6, 18.4], [5.2, 9.68, 20.88], [7.96, 7.04, 21.21], [5.56, 7.53, 23.43], [8.48, 4.96, 23.84], [6.01, 9.72, 26.07], [8.9, 7.12, 26.49], [6.45, 7.58, 28.69], [9.34, 4.99, 29.11], [6.88, 4.56, 31.32], [9.78, 7.13, 31.74], [7.36, 7.61, 33.96], [10.18, 4.98, 34.36], [10.17, 15.35, 2.43], [7.35, 12.72, 2.83], [9.77, 13.2, 5.06], [6.87, 10.59, 5.48], [9.32, 15.34, 7.68], [6.43, 12.76, 8.11], [8.87, 13.21, 10.31], [5.98, 10.61, 10.73], [8.43, 10.18, 12.94], [5.53, 12.76, 13.35], [7.94, 13.23, 15.58], [5.15, 10.65, 16.1], [7.42, 10.27, 18.39], [9.92, 12.82, 18.4], [5.15, 14.76, 20.49], [8.0, 12.32, 21.19], [5.58, 12.76, 23.42], [8.44, 10.16, 23.85], [6.01, 14.9, 26.04], [8.9, 12.3, 26.48], [6.45, 12.76, 28.68], [9.34, 10.17, 29.11], [6.89, 9.74, 31.32], [9.78, 12.31, 31.74], [7.36, 12.79, 33.96], [10.18, 10.16, 34.36], [2.76, 1.19, 18.55]]}, "run_times": ["search for forms and paths on the learned potential PET-MAD (335 atoms): 25,010 s on 16 vCPUs (AMD EPYC 9755).", "r²SCAN relaxations of forms, paths and saddles in the DFT code, 72 runs (335 atoms): 24 to 241 s each on one H100.", "search for forms and paths on the learned potential PET-MAD, 13 runs (239 to 335 atoms): 4 to 11,205 s each on 8 vCPUs (AMD EPYC, AMD EPYC 9755, Intel Xeon).", "r²SCAN single point, with a search for lower electronic states, in the DFT code, 18 runs (239 to 335 atoms): 26 to 51 s each on one H100.", "HSE06 stresses of the perfect crystal, for its lattice, in the DFT code (12 atoms): 42 s on 16 vCPUs (AMD EPYC).", "HSE06 single point, with a search for lower electronic states, in the DFT code, 9 runs (239 to 336 atoms): 84 to 174 s each on one H100.", "r²SCAN electronic permittivity of the perfect crystal (12 atoms): 29 s on 16 vCPUs (AMD EPYC).", "DD-PBE0 stresses of the perfect crystal, for its lattice, in the DFT code (12 atoms): 34 s on 16 vCPUs (AMD EPYC).", "DD-PBE0 single point, with a search for lower electronic states, in the DFT code, 9 runs (239 to 336 atoms): 95 to 212 s each on one H100.", "PBEsol stresses of the perfect crystal, for its lattice, in the DFT code (12 atoms): 10 s on 16 vCPUs (AMD EPYC).", "PBEsol single point, with a search for lower electronic states, in the DFT code, 8 runs (239 to 335 atoms): 18 to 31 s each on one H100.", "r²SCAN single point, with a search for lower electronic states, in the DFT code (336 atoms): 50 s on one H200.", "PBEsol single point, with a search for lower electronic states, in the DFT code, 2 runs (240 to 336 atoms): 21 to 29 s each on one H200.", "r²SCAN band edges of the perfect crystal (12 atoms): 5 s on 16 vCPUs (AMD EPYC).", "HSE06 band edges of the perfect crystal (12 atoms): 14 s on 16 vCPUs (AMD EPYC).", "DD-PBE0 band edges of the perfect crystal (12 atoms): 16 s on 16 vCPUs (AMD EPYC).", "PBEsol band edges of the perfect crystal (12 atoms): 4 s on 16 vCPUs (AMD EPYC).", "r²SCAN relaxations of forms, paths and saddles in the DFT code, 51 runs (239 atoms): 194 to 2,585 s each on 16 vCPUs (AMD EPYC 9755, Intel Xeon 6975P-C, Intel Xeon Platinum 8259CL, Intel Xeon Platinum 8488C).", "HSE06 single point, with a search for lower electronic states, in the DFT code (240 atoms): 86 s on one H200.", "DD-PBE0 single point, with a search for lower electronic states, in the DFT code (240 atoms): 99 s on one H200."]}